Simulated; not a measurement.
{"formula": "Ta2NbMn", "space_group": "P4/mmm", "property": "electric field gradients and quadrupole couplings", "method": {"name": "r²SCAN", "program": "dft", "known_error": "In our tests on 74 crystals, 83 quadrupole couplings of various elements lay typically 10% from the measured ones, and within 25% four times in five, though small ones can be far off."}, "notes": ["The gradients are for atoms at rest. Vzz is the tensor's principal value of largest size. A coupling is the size of eQVzz/h, for the isotope's tabulated quadrupole moment Q (Stone, IAEA, INDC(NDS)-0833, 2021).", "Spin–orbit coupling is left out, which can move the gradients at and beside Ta. In our tests it moved some heavy elements' by next to nothing, and Bi's in Bi₂Se₃ by over half."], "caution": "Some of these results are doubtful; see the notes after them.", "values": {"sites": {"Ta": {"Vzz_1e21_V_per_m2": 5.24, "asymmetry": 0.0, "isotope": "181Ta", "quadrupole_coupling_size_MHz": 401, "highest_NQR_line_MHz": 86.0}, "Nb": {"Vzz_1e21_V_per_m2": 3.12, "asymmetry": 0.0, "Vzz_axis": "along c", "isotope": "93Nb", "quadrupole_coupling_size_MHz": 24.1, "highest_NQR_line_MHz": 4.02}, "Mn": {"Vzz_1e21_V_per_m2": -3.3, "asymmetry": 0.0, "isotope": "55Mn", "quadrupole_coupling_size_MHz": 26.4, "highest_NQR_line_MHz": 7.91}}}, "structure": {"cell": {"a": 3.136, "c": 6.55}, "sites": [["Ta", "2g", 0, 0, 0.2708], ["Nb", "1c", 0.5, 0.5, 0], ["Mn", "1d", 0.5, 0.5, 0.5]], "relaxed_in": "r²SCAN", "starting_structure": "a calculated one from the Alexandria database"}, "ground_state": {"method": "r²SCAN", "program": "dft", "energy_above_hull_meV_per_atom": 69, "magnetic_order": "none"}, "notes_on_the_results": {"notes": ["By Löwdin's projections, Nb's d orbitals hold 4.46 electrons, and dxy + dx²−y² − (dxz + dyz)/2 − dz² is −0.01, with z along the axis of Vzz. These counts move charge from anions to cations, so they compare only between sites with like neighbours, and to about 0.03 electron. A positive imbalance makes Vzz more positive, but uneven p orbitals, which aren't counted, often outweigh it.", "At Ta and Mn, a coarser mesh of k-points may change the gradient by up to a quarter, or by 0.04 × 10²¹ V/m² where it is small."]}, "run_times": {"this_property": ["r²SCAN single point with electric field gradients (4 atoms, 15,000 k-points): 14 s on 16 vCPUs (AMD EPYC).", "r²SCAN single point with electric field gradients (4 atoms, 6,084 k-points): 23 s on 4 vCPUs (AMD EPYC).", "r²SCAN single point (4 atoms, 3,150 k-points): 16 s on 4 vCPUs (AMD EPYC).", "Together these used 6.3 vCPU-minutes."]}}